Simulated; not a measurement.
{"material": "amorphous SiO₂/largely crystalline HfO₂ with an oxide layer of 75% Ti and 25% Ga", "family": "dipole layers between amorphous silica and largely crystalline hafnia", "design": {"dopant": "Ga", "codopant": "Ti", "share": 75}, "added_cations_1e14_per_cm2": {"Ga": 1.81, "Ti": 5.44}, "method": "Learned potentials made this structure. NEP89 quenched the two films, and PET-MAD relaxed them, and then, with every mass set to 25 u, melted the middle of the stack at 5000 K, held it at 3200 K for 4.5 ps, cooled it to 1400 K in 9 ps and then to 100 K, and relaxed it. r²SCAN at 500 eV (PAW, Γ point, dipole correction) then relaxed it for up to 12 steps, towards 0.12 eV/Å. Atoms tagged 0 stayed where the potentials put them, and those tagged 2 moved as one body. The undoped stacks' and crystalline oxides' values were calculated beforehand in the DFT code, with the same PAW files. A threshold shift is the vacuum step of a blank, which is the same stack with a layer of HfO₂, less this stack's.", "check_against_measurements": "This method missed its check: for six elements, differences between mean shifts were 0.32 V off, where 0.25 was allowed and predicting no change gives 0.44. That supports a large change's direction, and not its size. The other quantities are unchecked. No measured shift was compared for Ga. Measured with Ti alone, in other stacks: about +0.25 V for 1 nm of its oxide (Maeng et al., Applied Physics Letters 96, 082905, 2010).", "limits": "There is no silicon channel, gate metal or fixed charge, and the layer was put at the interface by hand. The potentials have no explicit long-range electrostatics. PET-MAD's energies favour large dipoles more than r²SCAN's do, so it probably exaggerates differences between layers. The slab's free faces can set its gap. The melt's height is fixed by an assumed volume for each oxide, which the added thickness mostly repeats.", "note": "This is one small glass. Its step scatters from glass to glass by 0.6 to 1.2 V, depending on the layer, so only the mean of many is a prediction. A state's shares are as the DFT code divides it among the atoms, and another division would give other shares.", "zero_of_the_shifts": "The blank only adds HfO₂ to HfO₂, which should shift nothing, yet its vacuum step lies 0.26 ± 0.05 V from that of the stack with no layer, for an unknown cause. So the zero of these shifts is unsure by about that much, and those from the blank were mostly more negative than the measured ones.", "threshold_shift_of_all_cells_V": {"mean": 0.003, "standard_error": 0.065, "cells": 126, "mean_from_the_stack_with_no_layer": 0.259}, "r2SCAN": {"vacuum_step_hafnia_less_silica_eV": -1.747, "slab_gap_eV": 3.357, "highest_filled_state_shares": {"Si": 0.0, "O": 0.95, "Hf": 0.03, "Ti": 0.01, "Ga": 0.0}, "lowest_empty_state_shares": {"Si": 0.0, "O": 0.21, "Hf": 0.04, "Ti": 0.76, "Ga": 0.0}, "threshold_shift_V": -0.336, "largest_force_left_eV_per_angstrom": 0.061, "dopants": {"Ga": {"effective_coordination_number": 4.19, "oxygen_bond_angstrom": 1.877, "share_of_its_oxygens_on_Si": 0.71, "share_of_its_oxygens_on_Hf": 0.43}, "Ti": {"effective_coordination_number": 4.5, "oxygen_bond_angstrom": 1.869, "share_of_its_oxygens_on_Si": 0.19, "share_of_its_oxygens_on_Hf": 0.81}}, "Si_O_Si_bridges": 43, "oxygens_on_one_Si": 10, "O_O_bonds": 0}, "structure_from_the_learned_potentials": {"cell_angstrom": [10.5, 10.5, 29.0], "elements": "Si Si Si O O Si O Si O O O O O Si O Si O Si O O O Si O O Si O O O O O Si Si Si O Si Si O Si O O O O Si O Si O O O O O Si Si O O O Si Si O O O Si O O Si O O O O O O O O Hf O O O Hf O O O O O O O O O O O Hf Hf O O O O Hf O Hf Hf Hf Hf Hf O O O O Hf O Hf O Hf Hf O O O O Hf O O Hf O Hf Hf Hf O O Hf Hf O Hf Hf O O O O Hf O O O O O O O O O Ti O O O O O O Ti O O O Ti O O Ti Ga Ga O Ti Ti O O O", "tags": "10000010011110101010001000001111110011000001101000111111111011110110100012221221221222211111122111212121121212221121112221122111221221211122122111111111111111111111111", "positions_angstrom": [[3.897, 6.032, 12.093], [4.351, 6.326, 8.906], [2.448, 8.462, 8.057], [2.838, 4.144, 6.217], [7.627, 9.33, 5.36], [5.653, 1.527, 7.807], [5.275, 0.614, 9.059], [7.677, 0.293, 6.054], [6.146, 0.677, 6.487], [1.855, 3.589, 10.474], [6.921, 5.977, 14.889], [4.03, 6.152, 10.484], [9.695, 8.384, 16.525], [7.079, 5.138, 6.16], [7.542, 0.374, 11.859], [1.261, 4.443, 6.467], [3.232, 0.944, 10.608], [0.442, 7.311, 6.408], [7.981, 7.944, 12.526], [1.574, 8.473, 6.674], [0.241, 3.421, 5.666], [9.214, 2.897, 5.982], [7.291, 9.336, 17.401], [8.537, 1.519, 5.323], [8.112, 7.9, 5.99], [5.745, 7.101, 8.748], [7.882, 7.853, 7.611], [10.353, 6.924, 7.859], [9.809, 4.214, 10.122], [10.116, 1.088, 12.326], [0.336, 7.314, 9.41], [8.736, 1.367, 11.454], [5.706, 5.106, 14.337], [1.12, 6.051, 10.039], [7.291, 6.694, 8.6], [4.309, 4.074, 6.896], [8.827, 5.61, 12.146], [8.6, 7.008, 11.347], [3.362, 9.729, 8.405], [4.557, 2.524, 7.208], [8.149, 4.062, 5.598], [8.451, 0.153, 7.472], [8.473, 1.536, 8.34], [9.795, 7.77, 10.564], [4.064, 10.342, 9.746], [7.405, 5.312, 7.752], [1.392, 8.508, 9.286], [3.285, 7.091, 7.972], [7.002, 2.208, 8.41], [9.685, 7.836, 5.555], [4.188, 8.991, 12.425], [9.423, 4.167, 11.708], [7.699, 6.538, 10.117], [2.78, 4.934, 12.529], [8.401, 2.934, 11.864], [10.266, 0.907, 13.943], [3.284, 1.118, 12.231], [9.022, 1.263, 9.85], [7.385, 8.727, 14.93], [4.376, 4.826, 8.33], [1.822, 3.705, 12.103], [5.271, 5.594, 12.831], [4.702, 1.59, 12.84], [0.829, 4.509, 9.644], [0.984, 4.418, 8.087], [4.555, 9.22, 10.831], [2.234, 2.259, 12.698], [9.368, 2.627, 7.58], [9.701, 4.602, 16.477], [7.318, 6.586, 5.425], [1.026, 5.926, 5.83], [5.529, 4.662, 5.97], [1.258, 9.939, 19.43], [3.814, 6.36, 21.854], [6.301, 1.114, 23.613], [3.814, 9.86, 21.856], [6.121, 2.724, 19.516], [6.344, 6.361, 21.657], [1.096, 6.356, 21.678], [2.506, 6.166, 17.692], [6.3, 4.612, 23.611], [3.502, 1.106, 23.674], [5.102, 1.05, 20.101], [8.741, 8.108, 23.677], [1.056, 4.607, 23.634], [6.301, 8.117, 23.607], [9.07, 2.853, 21.862], [7.942, 3.316, 18.646], [6.23, 9.879, 19.398], [0.539, 6.494, 15.962], [4.994, 8.051, 19.734], [10.29, 4.705, 19.936], [1.651, 4.722, 15.695], [6.343, 9.867, 21.652], [2.353, 6.358, 23.257], [7.508, 8.233, 19.748], [1.326, 6.291, 19.538], [5.619, 9.518, 15.919], [10.188, 1.105, 22.157], [9.14, 1.381, 18.545], [7.594, 9.858, 23.241], [2.352, 8.174, 19.265], [1.098, 9.858, 21.676], [7.461, 0.965, 19.464], [2.41, 4.587, 19.736], [2.352, 2.856, 23.257], [5.618, 4.592, 20.118], [10.185, 4.605, 22.159], [10.427, 7.958, 20.06], [7.594, 6.358, 23.244], [2.353, 9.858, 23.258], [9.07, 9.856, 21.86], [6.382, 0.753, 15.206], [2.5, 1.124, 19.33], [6.345, 2.856, 21.654], [1.462, 2.873, 19.536], [10.456, 6.434, 18.009], [1.906, 10.286, 17.316], [7.593, 2.855, 23.243], [3.501, 8.108, 23.673], [4.932, 4.61, 22.138], [3.645, 4.481, 16.979], [6.322, 6.407, 19.542], [1.098, 2.852, 21.675], [3.816, 2.859, 21.858], [9.088, 8.013, 18.52], [3.544, 1.255, 17.367], [4.319, 8.149, 16.618], [4.931, 8.111, 22.135], [4.933, 1.11, 22.137], [9.9, 9.919, 18.614], [1.057, 8.109, 23.634], [8.74, 4.605, 23.675], [4.704, 2.958, 18.114], [10.186, 8.108, 22.159], [7.996, 6.064, 18.467], [0.041, 1.262, 20.068], [2.172, 2.926, 17.413], [1.057, 1.109, 23.634], [8.743, 1.104, 23.676], [8.926, 10.487, 14.257], [9.071, 6.357, 21.865], [3.5, 4.609, 23.672], [5.062, 10.446, 17.783], [0.558, 3.344, 16.198], [3.529, 7.528, 12.619], [0.957, 10.456, 14.49], [6.175, 3.545, 14.259], [9.024, 0.953, 16.657], [9.862, 6.667, 14.476], [4.967, 5.976, 18.082], [2.13, 9.642, 15.576], [4.013, 2.568, 15.757], [0.301, 4.018, 12.554], [10.425, 2.936, 18.096], [9.227, 4.637, 18.306], [3.034, 10.095, 12.795], [1.849, 7.9, 15.493], [3.818, 7.453, 18.138], [8.149, 7.066, 14.257], [7.326, 9.694, 13.198], [3.787, 0.028, 15.53], [5.265, 2.028, 14.528], [8.641, 9.793, 16.058], [4.482, 5.212, 15.393], [0.024, 2.29, 14.805], [5.463, 9.211, 13.421]]}, "structure_after_r2SCAN": {"cell_angstrom": [10.5, 10.5, 29.0], "elements": "Si Si Si O O Si O Si O O O O O Si O Si O Si O O O Si O O Si O O O O O Si Si Si O Si Si O Si O O O O Si O Si O O O O O Si Si O O O Si Si O O O Si O O Si O O O O O O O O Hf O O O Hf O O O O O O O O O O O Hf Hf O O O O Hf O Hf Hf Hf Hf Hf O O O O Hf O Hf O Hf Hf O O O O Hf O O Hf O Hf Hf Hf O O Hf Hf O Hf Hf O O O O Hf O O O O O O O O O Ti O O O O O O Ti O O O Ti O O Ti Ga Ga O Ti Ti O O O", "tags": "10000010011110101010001000001111110011000001101000111111111011110110100012221221221222211111122111212121121212221121112221122111221221211122122111111111111111111111111", "positions_angstrom": [[3.874, 5.992, 12.07], [4.351, 6.326, 8.906], [2.448, 8.462, 8.057], [2.838, 4.144, 6.217], [7.627, 9.33, 5.36], [5.653, 1.527, 7.807], [5.26, 0.636, 9.074], [7.677, 0.293, 6.054], [6.146, 0.677, 6.487], [1.831, 3.551, 10.462], [6.876, 5.91, 14.853], [4.003, 6.143, 10.471], [9.64, 8.215, 16.423], [7.079, 5.138, 6.16], [7.503, 0.332, 11.814], [1.261, 4.443, 6.467], [3.156, 0.905, 10.572], [0.442, 7.311, 6.408], [7.942, 7.889, 12.478], [1.574, 8.473, 6.674], [0.241, 3.421, 5.666], [9.214, 2.897, 5.982], [7.247, 9.203, 17.31], [8.537, 1.519, 5.323], [8.112, 7.9, 5.99], [5.745, 7.101, 8.748], [7.882, 7.853, 7.611], [10.353, 6.924, 7.859], [9.79, 4.168, 10.109], [10.094, 0.98, 12.262], [0.339, 7.295, 9.411], [8.708, 1.316, 11.425], [5.681, 5.03, 14.269], [1.093, 6.022, 10.054], [7.291, 6.694, 8.6], [4.309, 4.074, 6.896], [8.794, 5.554, 12.121], [8.602, 6.958, 11.322], [3.362, 9.729, 8.405], [4.557, 2.524, 7.208], [8.149, 4.062, 5.598], [8.451, 0.153, 7.472], [8.473, 1.536, 8.34], [9.787, 7.746, 10.559], [4.052, 10.342, 9.734], [7.405, 5.312, 7.752], [1.402, 8.485, 9.296], [3.285, 7.091, 7.972], [7.002, 2.208, 8.41], [9.685, 7.836, 5.555], [4.146, 8.948, 12.381], [9.404, 4.113, 11.692], [7.706, 6.486, 10.1], [2.769, 4.886, 12.51], [8.394, 2.874, 11.87], [10.223, 0.775, 13.869], [3.236, 1.074, 12.188], [9.024, 1.242, 9.835], [7.339, 8.625, 14.862], [4.376, 4.826, 8.33], [1.802, 3.664, 12.088], [5.266, 5.545, 12.768], [4.678, 1.532, 12.744], [0.808, 4.484, 9.64], [0.984, 4.418, 8.087], [4.533, 9.202, 10.804], [2.203, 2.214, 12.688], [9.368, 2.627, 7.58], [9.627, 4.472, 16.352], [7.318, 6.586, 5.425], [1.026, 5.926, 5.83], [5.529, 4.662, 5.97], [1.206, 9.809, 19.282], [3.766, 6.215, 21.712], [6.253, 0.968, 23.472], [3.766, 9.714, 21.714], [6.068, 2.586, 19.379], [6.295, 6.215, 21.515], [1.048, 6.211, 21.536], [2.438, 6.058, 17.539], [6.252, 4.466, 23.469], [3.454, 0.961, 23.532], [5.046, 0.915, 19.96], [8.693, 7.962, 23.535], [1.008, 4.461, 23.492], [6.253, 7.971, 23.465], [9.022, 2.708, 21.72], [7.888, 3.166, 18.517], [6.182, 9.743, 19.265], [0.49, 6.38, 15.848], [4.933, 7.918, 19.59], [10.244, 4.546, 19.805], [1.593, 4.598, 15.57], [6.295, 9.722, 21.511], [2.305, 6.212, 23.115], [7.445, 8.086, 19.63], [1.278, 6.16, 19.403], [5.575, 9.424, 15.8], [10.14, 0.96, 22.015], [9.08, 1.252, 18.429], [7.546, 9.713, 23.1], [2.296, 8.035, 19.146], [1.05, 9.713, 21.534], [7.414, 0.822, 19.352], [2.36, 4.455, 19.565], [2.304, 2.71, 23.115], [5.56, 4.451, 19.975], [10.137, 4.459, 22.018], [10.371, 7.811, 19.927], [7.546, 6.212, 23.102], [2.304, 9.712, 23.116], [9.022, 9.71, 21.718], [6.348, 0.654, 15.089], [2.441, 0.996, 19.192], [6.297, 2.711, 21.512], [1.404, 2.743, 19.398], [10.398, 6.277, 17.892], [1.87, 10.12, 17.204], [7.545, 2.709, 23.101], [3.453, 7.962, 23.531], [4.884, 4.464, 21.996], [3.583, 4.348, 16.854], [6.249, 6.268, 19.405], [1.05, 2.706, 21.533], [3.768, 2.713, 21.716], [9.022, 7.858, 18.407], [3.498, 1.133, 17.237], [4.263, 8.05, 16.479], [4.883, 7.966, 21.994], [4.885, 0.964, 21.995], [9.849, 9.777, 18.482], [1.009, 7.963, 23.492], [8.692, 4.459, 23.533], [4.641, 2.83, 17.989], [10.138, 7.962, 22.017], [7.934, 5.915, 18.366], [-0.011, 1.128, 19.928], [2.11, 2.788, 17.272], [1.009, 0.964, 23.492], [8.695, 0.958, 23.534], [8.886, 10.355, 14.175], [9.023, 6.212, 21.723], [3.452, 4.464, 23.53], [5.034, 10.353, 17.649], [0.499, 3.23, 16.079], [3.502, 7.484, 12.605], [0.908, 10.33, 14.422], [6.177, 3.48, 14.182], [8.957, 0.828, 16.55], [9.821, 6.564, 14.367], [4.891, 5.848, 17.949], [2.107, 9.498, 15.467], [3.987, 2.463, 15.638], [0.282, 3.977, 12.541], [10.369, 2.806, 17.957], [9.17, 4.494, 18.178], [2.992, 10.05, 12.754], [1.807, 7.76, 15.358], [3.749, 7.33, 17.988], [8.106, 6.973, 14.178], [7.286, 9.63, 13.132], [3.735, -0.074, 15.427], [5.264, 1.962, 14.425], [8.61, 9.656, 15.978], [4.43, 5.11, 15.29], [-0.046, 2.161, 14.71], [5.425, 9.159, 13.371]]}, "run_times": ["melt and quench of 2 cells with the learned potential PET-MAD, 64 runs (167 atoms): 2,525 to 5,817 s each on 4 vCPUs (AMD EPYC, Intel Xeon).", "r²SCAN relaxation, 128 runs (167 atoms): 104 to 1,191 s each on 16 vCPUs (AMD EPYC, Intel Xeon).", "HSE06 single point, 4 runs (167 atoms): 773 to 1,158 s each on 16 vCPUs (Intel Xeon)."]}